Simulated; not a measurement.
{"formula": "Mg2Au3Zn5", "space_group": "Cmc2_1", "property": "electric field gradients and quadrupole couplings", "method": {"name": "r²SCAN", "program": "dft", "known_error": "These runs use's own PAW data, which differ from the ground state's."}, "notes": ["The gradients are for atoms at rest. Vzz is the tensor's principal value of largest size. A coupling is the size of eQVzz/h, for the isotope's tabulated quadrupole moment Q (Stone, IAEA, INDC(NDS)-0833, 2021). A site's number counts its element's sites in the structure's order.", "Spin–orbit coupling is left out, which can move the gradients at and beside Au. In our tests it moved some heavy elements' by next to nothing, and Bi's in Bi₂Se₃ by over half."], "caution": "Some of these results are doubtful; see the notes after them.", "values": {"sites": {"Mg1": {"Vzz_1e21_V_per_m2": 0.79, "asymmetry": 0.11, "isotope": "25Mg", "quadrupole_coupling_size_MHz": 3.78, "highest_NQR_line_MHz": 1.13}, "Mg2": {"Vzz_1e21_V_per_m2": 1.31, "asymmetry": 0.64, "isotope": "25Mg", "quadrupole_coupling_size_MHz": 6.28, "highest_NQR_line_MHz": 1.77}, "Au1": {"Vzz_1e21_V_per_m2": -7.9, "asymmetry": 0.74, "Vzz_axis": "towards a neighbouring Zn", "isotope": "197Au", "quadrupole_coupling_size_MHz": 104, "highest_NQR_line_MHz": 56.8}, "Au2": {"Vzz_1e21_V_per_m2": -11.4, "asymmetry": 0.44, "Vzz_axis": "along a", "isotope": "197Au", "quadrupole_coupling_size_MHz": 151, "highest_NQR_line_MHz": 77.7}, "Au3": {"Vzz_1e21_V_per_m2": 13.3, "asymmetry": 0.58, "Vzz_axis": "at 58° to its shortest bond (to Zn)", "isotope": "197Au", "quadrupole_coupling_size_MHz": 175, "highest_NQR_line_MHz": 92.6}, "Zn1": {"Vzz_1e21_V_per_m2": 5.58, "asymmetry": 0.59, "isotope": "67Zn", "quadrupole_coupling_size_MHz": 16.5, "highest_NQR_line_MHz": 4.66}, "Zn2": {"Vzz_1e21_V_per_m2": -3.56, "asymmetry": 0.97, "isotope": "67Zn", "quadrupole_coupling_size_MHz": 10.5, "highest_NQR_line_MHz": 2.79}, "Zn3": {"Vzz_1e21_V_per_m2": -2.92, "asymmetry": 0.71, "isotope": "67Zn", "quadrupole_coupling_size_MHz": 8.63, "highest_NQR_line_MHz": 2.39}, "Zn4": {"Vzz_1e21_V_per_m2": -3.64, "asymmetry": 0.72, "isotope": "67Zn", "quadrupole_coupling_size_MHz": 10.7, "highest_NQR_line_MHz": 2.98}, "Zn5": {"Vzz_1e21_V_per_m2": 3.75, "asymmetry": 0.54, "isotope": "67Zn", "quadrupole_coupling_size_MHz": 11.1, "highest_NQR_line_MHz": 3.16}}}, "structure": {"cell": {"a": 4.32, "b": 25.109, "c": 6.205}, "sites": [["Mg", "4a", 0, 0.0248, 0], ["Mg", "4a", 0, 0.3015, 0.2694], ["Au", "4a", 0, 0.1232, 0.7908], ["Au", "4a", 0, 0.2732, 0.7877], ["Au", "4a", 0, 0.4692, 0.7974], ["Zn", "4a", 0, 0.0915, 0.3819], ["Zn", "4a", 0, 0.1936, 0.0842], ["Zn", "4a", 0, 0.1948, 0.4887], ["Zn", "4a", 0, 0.3777, 0.6], ["Zn", "4a", 0, 0.4304, 0.189]], "relaxed_in": "r²SCAN", "starting_structure": "a calculated one from the Alexandria database"}, "ground_state": {"method": "r²SCAN", "program": "dft", "energy_above_hull_meV_per_atom": 28, "magnetic_order": "none"}, "notes_on_the_results": {"notes": ["At Au1, a coarser mesh of k-points changes the gradient by 14%.", "At Au2, a coarser mesh of k-points changes the gradient by 5%.", "By Löwdin's projections in the DFT code, Au1's d orbitals hold 9.78 electrons, and dxy + dx²−y² − (dxz + dyz)/2 − dz² is +0.02, with z along the axis of Vzz; Au2's d orbitals hold 9.79 electrons, and dxy + dx²−y² − (dxz + dyz)/2 − dz² is +0.01, with z along the axis of Vzz; Au3's d orbitals hold 9.80 electrons, and dxy + dx²−y² − (dxz + dyz)/2 − dz² is −0.02, with z along the axis of Vzz. These counts move charge from anions to cations, so they compare only between sites with like neighbours, and to about 0.03 electron. A positive imbalance makes Vzz more positive, but uneven p orbitals, which aren't counted, often outweigh it.", "The gradient at Au1, Au2 and Au3 is less sure than the known error says. Those of linear gold(I) were 11 to 38% too small, and those of square-planar gold(III) up to 1.9 mm/s off, most of all where the measured one is near zero.", "At Mg1, Mg2, Zn1, Zn2, Zn3, Zn4 and Zn5, a coarser mesh of k-points may change the gradient by up to a quarter, or by 0.04 × 10²¹ V/m² where it is small.", "Where the asymmetry is near 1, Vzz's sign and axis say little."]}, "run_times": {"this_property": ["r²SCAN single point with electric field gradients (20 atoms, 540 k-points): 2.5 min on 4 vCPUs (Intel Xeon).", "r²SCAN single point with electric field gradients on a coarser k-mesh as a check (20 atoms, 336 k-points): 3.0 min on 4 vCPUs (Intel Xeon).", "r²SCAN single point (20 atoms, 336 k-points): 2.1 min on 16 vCPUs (Intel Xeon).", "Together these used 55 vCPU-minutes."]}}